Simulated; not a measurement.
{"film": "amorphous In–Ga–Zn oxide (In:Ga:Zn = 2:3:1)", "defect": "one added H", "method": "Plane-wave PAW DFT in VASP 6.6.1, with the potentials In_d, Ga_d_GW, Zn, O and H, at 450 eV, in a periodic amorphous cell of about 72 metal atoms, made self-consistent at the one k-point (¼, ¼, ¼). Each run begins with a rough one in PBEsol, which in a charged cell gives a BRMIX warning, as it starts from neutral atoms. Every run is a single point at a structure that r²SCAN relaxed in our DFT code, in a cell that a learned potential had quenched. A defect's structure is a minimum from a search about one site. It needn't be the lowest there, nor its charge the stable one. The cell has one defect for about 100 O, and a uniform background cancels any charge. Its O are matched to the perfect film's by the least movement, which also names any vacant site, and a distance from the defect is from the nearest of that site and its H. r²SCAN and LAK are meta-GGAs, and HSE06 is a screened hybrid. A shift is a core electron's binding energy, as XPS sees it, less its element's mean in the perfect cell. An initial-state shift has no hole, and is that of the depth of r²SCAN's 1s level, for the metals too. A shift with the hole comes from the cost in total energy of taking an electron from one atom's O 1s, In 3d, Ga 2p or Zn 2p shell and out of the cell, while the valence electrons relax, without spin, and the atoms and the other core electrons are held. That cost less the 1s level's depth is set against its mean over eight O, or two atoms of that metal, drawn at random from the perfect cell, and the difference is added to the initial-state shift. A defect's cell is aligned with the perfect one on the levels of the half of the atoms that lie furthest from the defect. The atoms described are any hydroxyl's O, the nearest metal to any H on metal and, where electrons are trapped, the nearby metal or pair of metals whose spheres gain most s electrons in r²SCAN. Beside an H, those must also match the metals that hold the electrons in our DFT code. If that leaves no O or no metal, the most changed one is added, which is that within 4 Å whose 1s level the defect moves most, up or down. In, Ga and Zn count as bonded to O within 2.65, 2.35 and 2.5 Å, and to H within 2.45, 2.2 and 2.25, and H to O within 1.3.", "film's_making": "The film is modelled by 8 cubic, periodic and stoichiometric cells of 174 atoms, with no surface and no hydrogen of their own. A learned potential cooled each from a melt, at 10 K/ps from 1,900 to 700 K, at no pressure. r²SCAN relaxed the cells to zero pressure, though a cube keeps a shear stress of about 1 GPa, and aged them: it put a vacancy (neutral, and +2) or a proton at each O, or a hydride beside each metal atom, relaxed, undid that and relaxed again, and kept any form that was over 0.04 eV lower with no O–O or metal–metal bond. A wider search can still find lower ones. A sputtered or ALD film isn't made so, and its structure may differ.", "known_errors": "An initial-state shift can have the wrong sign beside a defect: in our first 450 or so defects, r²SCAN's hole added 0.4 to 1.0 eV at a hydroxyl, and took 0.3 to 1.0 eV from a metal with trapped electrons, 0.2 ± 0.1 from a hydride's metal and 0.1 ± 0.2 from an O beside a vacancy. Beside a charged defect that was alone, with no free carriers, the shifts would be roughly 0.2 eV higher for each positive charge and lower for each negative one, which can be 100% of them, and that isn't added. The few drawn atoms leave the zero of the shifts with a hole unsure by about 0.04 eV, or 8% of a shift of 0.5 eV. In five defects' cells, a cutoff of 600 eV or four k-points moved r²SCAN's shifts by at most 0.01 eV, or 2% of their mean size. Between gases, such shifts were within about 5% of those of PySCF with all electrons, though each metal had only two or three gases. No larger cell was tried, and no second code has repeated a film.", "lab_check": "Against hydroxyls' measured O 1s shifts in eight crystalline hydroxides and oxyhydroxides, r²SCAN's were 14% (0.16 eV) off on average, mostly too small, which passes our bar of 25%. LAK's and HSE06's were 12% off. In amorphous InGaZnO₄, ZnGa₂O₄ and ZnAl₂O₄, seven separations of O 1s from a metal's line, less the same in that metal's own oxide, were 92% (0.23 eV) off in r²SCAN, which misses that bar, though the sources themselves scatter by 0.1 to 0.3 eV. The shifts of metal–metal bonds in GaSe and InSe had the right sign and were 33% too small, but are too few for a test. No shift at a vacancy or a hydride was checked.", "series": "XPS shifts: added H atoms in amorphous In–Ga–Zn oxide (In:Ga:Zn = 2:3:1)", "cell": {"name": "cell 6, site 147", "atoms_with_no_defect": "In24 Ga36 Zn12 O102", "side_Å": 13.13, "film's_density_g/cm³": 5.81}, "charge": "−1", "hydrogen_is": "H on metal", "atoms_within_4_Å_of_the_defect_or_described_below,_by_their_numbers_in_this_cell,_xyz_in_Å": "H 174: 0.00 0.00 0.00; Ga 44: 1.21 1.07 0.29; In 12: -1.40 -0.79 1.02; O 135: -0.46 -2.56 0.14; O 93: -0.30 -0.71 -2.52; O 84: 0.38 2.04 1.64; O 147: 1.30 1.91 -1.38; O 151: 2.26 -0.84 -1.25; O 112: -2.34 1.14 1.07; O 162: 2.50 0.16 1.29; Ga 37: 0.01 -2.37 -1.66; O 90: -0.26 -0.43 3.00; In 2: 1.63 0.42 -2.87; O 126: -2.88 0.41 -1.64; Ga 56: -2.70 1.90 -0.59; Zn 62: 1.73 -0.79 2.81; O 154: -1.36 3.20 -0.24; Ga 32: -1.43 2.78 1.59; Ga 36: -1.76 0.29 -3.11; O 99: -3.23 -1.55 0.42; Ga 31: 3.65 -0.68 0.00; Ga 26: 0.09 1.43 3.51", "about_this_form": ["This form came from a search for H on metal, which usually isn't the lowest at this charge: in r²SCAN a hydroxyl beside a metal–metal bond is often lower.", "The film doesn't go back once this defect is undone, so its changes include a lasting rearrangement."], "atoms": [{"line": "O 1s of atom 135", "is": "the most changed O within 4 Å", "neighbours_(and_how_many_O_each_metal_has)": "Ga at 1.87 Å (4 O), Zn at 2.03 Å (4 O), In at 2.19 Å (4 O)", "from_the_defect_Å": 2.61, "in_the_perfect_film": "Ga at 1.79 Å (4 O), In at 2.01 Å (5 O)", "moved_from_there_Å": 0.75, "initial-state_shift_in_r²SCAN_eV": -0.21, "of_which_the_change_from_the_perfect_film_eV": 0.8, "shift_with_the_hole_eV": {"r²SCAN": -0.43, "LAK": -0.43, "HSE06": -0.46}}, {"line": "Ga 2p of atom 44", "is": "the nearest metal to an H on metal", "neighbours": "O at 1.86, 1.87 and 1.87 Å; H at 1.64 Å; nearest metal Ga at 3.01 Å", "from_the_defect_Å": 1.64, "in_the_perfect_film": "O at 1.84, 1.89, 1.98, 2.01 and 2.06 Å; nearest metal Ga at 2.80 Å", "moved_from_there_Å": 0.49, "initial-state_shift_in_r²SCAN_eV": 0.29, "of_which_the_change_from_the_perfect_film_eV": 0.45, "shift_with_the_hole_eV": {"r²SCAN": 0.08, "LAK": 0.1, "HSE06": 0.07}}], "other_atoms_within_4_Å": {"columns": "the atom (and its neighbours), its distance from the defect in Å, its initial-state shift in r²SCAN, and the change in that from the perfect film, in eV", "rows": ["In 12 (4 O and 1 H, was 5 O) 1.90 0.68 0.51", "O 93 (InGa2) 2.64 0.20 0.18", "O 84 (Ga3Zn, was InGa3) 2.65 0.04 0.15", "O 147 (InGa2) 2.69 0.21 0.61", "O 151 (InGa2) 2.72 -0.55 -0.05", "O 112 (InGa2) 2.82 -0.55 0.06", "O 162 (Ga2Zn, was InGa2Zn) 2.82 0.11 0.26", "Ga 37 (4 O) 2.89 0.39 0.22", "O 90 (InGaZn2) 3.05 0.82 0.30", "In 2 (6 O) 3.33 -0.48 0.05", "O 126 (Ga3) 3.34 0.50 0.03", "Ga 56 (4 O) 3.35 -0.23 0.09", "Zn 62 (4 O) 3.39 0.05 -0.02", "O 154 (InGa2) 3.49 -0.51 0.05", "Ga 32 (5 O) 3.50 -0.34 0.06", "Ga 36 (4 O) 3.59 0.45 0.10", "O 99 (InGaZn) 3.61 -0.37 -0.06", "Ga 31 (5 O) 3.71 -0.30 0.13", "Ga 26 (5 O) 3.79 0.11 0.22"]}, "initial-state_shifts_in_r²SCAN_of_the_cell's_102_O": {"mean_change_from_the_perfect_film_of_the_11_within_4_Å_eV": 0.21, "greatest_eV": {"here": 1.12, "at_the_same_sites_in_the_perfect_film": 1.09}, "number_over_+0.8_eV": {"here": 3, "at_the_same_sites_in_the_perfect_film": 1}}, "rough_addition_to_the_shifts_beside_the_defect_if_it_were_alone,_with_no_background_or_free_carriers,_as_a_point_charge_in_the_film's_calculated_static_permittivity_eV": -0.2, "mean_seconds_for_one_hole_on_16_vCPUs,_with_the_last_two_starting_from_r²SCAN's_orbitals": {"the start in PBEsol": 337, "r²SCAN": 458, "LAK": 710, "HSE06": 3456}, "run_times": ["r²SCAN ground state, with core levels and field gradients, in VASP, 2 runs (174 to 175 atoms): 623 to 934 s each on 16 vCPUs (AMD EPYC, Intel Xeon).", "single points with a core hole in r²SCAN, then LAK, then HSE06, in VASP, 2 runs (175 atoms): 4,350 to 5,574 s each on 16 vCPUs (AMD EPYC, Intel Xeon).", "LAK ground state, with core levels and field gradients, in VASP (175 atoms): 705 s on 16 vCPUs (Intel Xeon).", "HSE06 ground state, with core levels and field gradients, in VASP (175 atoms): 4,427 s on 16 vCPUs (AMD EPYC)."]}